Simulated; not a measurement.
{"formula": "SnTa2O6", "space_group": "C2/m", "property": "relaxed structure and formation energy", "method": {"name": "r²SCAN", "program": "dft", "known_error": "On oxides and halides in our tests, it missed measured formation enthalpies by 0.07 eV per atom and volumes by 1% on average. Its competing phases and elements may have used one too. Put on one zero, their energies agreed within 0.13 meV per atom in nine of ten, but about one magnetic run in fifty ended in another state."}, "notes": ["A learned potential took the relaxation's first steps, and DFT finished it. No distortion of lower symmetry was looked for, except any that an order of spins or orbitals brings, so the crystal may be unstable against one.", "The values with spin–orbit coupling rest on a further run, with no atom moved. All the others leave it out.", "The hull is built from a list of measured and predicted phases of these elements, in the same method. Most of those were relaxed by a learned potential and then loosely by DFT, which in a few left the potential's cell as it was.", "In our tests the cohesive energies of 22 transition metals missed by 0.4 eV per atom on average, and a compound carries its elements' errors in proportion.", "A label such as O1 counts that element's sites, in the structure's order.", "The formation energy is relative to grey Sn, bcc Ta and O₂ molecules.", "The gap in r²SCAN is typically 20 to 30% too narrow, by our tests."], "values": {"formation_energy_eV_per_atom": -2.635, "energy_above_hull_meV_per_atom": 108, "cohesive_energy_eV_per_atom": 6.66, "band_gap_eV": 2.5, "gap_is_direct": false, "least_direct_gap_eV": 2.97, "density_g_per_cm3": 7.35, "volume_Å3_per_atom": 14.48, "magnetic_order": "none", "formation_energy_with_spin_orbit_eV_per_atom": -2.627, "band_gap_with_spin_orbit_eV": 2.47, "least_direct_gap_with_spin_orbit_eV": 2.91, "dimensions_of_bonding": 3, "is_polar": false, "nearest_neighbours_Å": {"Ta–O": 1.83, "Sn–O": 2.47}, "neighbours": {"Sn": "6 O (2 at 2.47 and 4 at 2.50 Å) [SnO₆ octahedron, angles 79 to 101°]", "Ta": "6 O at 1.83 to 2.22 Å [TaO₆ octahedron, uneven bonds, angles 74 to 104°]", "O1": "2 Ta at 1.86 and 2.22 Å (103° apart) and 1 Sn at 2.47 Å", "O2": "3 Ta (2 at 2.00 and 1 at 2.19 Å)", "O3": "1 Ta at 1.83 Å and 2 Sn at 2.50 Å"}, "shortest_distances_of_other_pairs_Å": {"Ta–Ta": 3.21, "Sn–Ta": 3.81, "Sn–Sn": 3.85}, "lowest_mixture_of_other_formulas": [{"formula": "Ta2O5", "space_group": "C2/c", "share_of_atoms": 0.778, "formation_energy_eV_per_atom": -3.09, "structure_is_by_analogy": true}, {"formula": "SnO2", "space_group": "P4_2/mnm", "share_of_atoms": 0.167, "formation_energy_eV_per_atom": -1.869, "structure_is_from": "the Materials Project"}, {"formula": "Sn", "share_of_atoms": 0.056}], "energy_above_that_mixture_meV_per_atom": 80}, "measured": ["Measured on Ta2SnO6 (Cc): volume 12.85 Å³/atom (diffraction)."], "structure": {"cell": {"a": 9.992, "b": 3.847, "c": 7.475, "beta": 114.89}, "sites": [["Sn", "2a", 0, 0, 0], ["Ta", "4i", 0.1765, 0, 0.6187], ["O", "4i", 0.0126, 0, 0.6768], ["O", "4i", 0.3002, 0, 0.4361], ["O", "4i", 0.3273, 0, 0.8654]], "relaxed_in": "r²SCAN", "before_relaxation": {"source": "a calculated one from the Open Quantum Materials Database", "space_group": "C2/m", "cell": {"a": 10.075, "b": 3.838, "c": 7.291, "beta": 116.12}, "sites": [["Sn", "2a", 0, 0, 0], ["Ta", "4i", 0.1771, 0, 0.6227], ["O", "4i", 0.0134, 0, 0.6809], ["O", "4i", 0.2972, 0, 0.4324], ["O", "4i", 0.3292, 0, 0.8824]]}}, "notes_on_the_results": {"notes": ["Through its 6 O, Sn shares edges with 2 Sn, and corners with 8 Ta. Through its 6 O, Ta shares edges with 3 Ta, and corners with 4 Sn and 2 Ta (Ta–O–Ta 148°).", "The crystal lies 108 meV per atom above another structure of this formula, one from the Materials Project in space group C2/c. That structure has a formation energy of −2.743 eV per atom and 13.0 Å³ per atom, and is listed with 18 atoms in its primitive cell. On its own mesh of k-points, that structure's gap is 2.5 eV in r²SCAN.", "No moments survive from a start with parallel spins.", "The band gap is indirect, from a point near k = (0, 0.38, 0.5) to the zone-boundary point k = (1, 0, −0.5). The least direct gap lies at a point near k = (0, 0.39, 0.5). Here k is in the reciprocal axes of the conventional cell."]}, "run_times": {"relaxation_and_ground_state": ["The learned potential PET-MAD, first guess at the structure, which DFT may not use (9 atoms): 18 s on 4 vCPUs (AMD EPYC).", "r²SCAN single point, 3 runs (9 atoms): from 10 s (72 k-points, spin-polarised) to 13 s (288 k-points) on 4 vCPUs (AMD EPYC), summing to 33 s.", "r²SCAN relaxation (9 atoms, 72 k-points, 7 steps): 21 s on 4 vCPUs (AMD EPYC).", "r²SCAN single point with band energies, 4 runs (9 atoms, 72 k-points): from 9 s (bands at 10 k-points) to 15 s (bands at 144 k-points) on 4 vCPUs (AMD EPYC), summing to 44 s.", "r²SCAN+SOC single point with band energies (9 atoms, 50 k-points, bands at 12 k-points): 19 s on 4 vCPUs (AMD EPYC).", "Together these used 9.0 vCPU-minutes."]}}